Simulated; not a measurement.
{"formula": "Li4GaRuO6", "space_group": "C2", "property": "magnetocrystalline anisotropy and orbital moments", "method": {"name": "r²SCAN with spin–orbit coupling, in the projected form, by second variation", "program": "dft", "known_error": "On insulators with first-row d³ or high-spin d⁵ ions in our tests, it missed the measured anisotropy by up to 0.35 meV per magnetic atom. On eight of those in the DFT code, second variation missed by up to 0.13 meV, which was half of that crystal's measured value, and gave the wrong sign for one with a tiny anisotropy. r²SCAN has no unique form for spins that can tilt. On 60 random magnets with small cells, in the DFT code but with older PAW data and coarser k-meshes, the spin–orbit part in its multicollinear form, which we trust less, differed from the projected form's by a median of 21%, and had the other sign for 6. In the projected form, second variation came within 10% of self-consistent runs for 56 of the 58 of those that had both."}, "notes": ["These values belong to the calculated collinear order, which may well not be the real one, and another order would have others.", "In the calculated order, spins are opposed in half of the Ru–Ru pairs at 5.07 Å and in all at 5.84 Å. The real crystal's pattern can be another.", "With 4d and 5d ions we have set three insulators against measurements, whose sizes are uncertain by a factor of two or three. For SrRu₂O₆ and NaOsO₃ r²SCAN gave the measured easy axis, but a smaller size, by up to about five times, or fifteen with canting left out. For (NH₄)₂ReF₆, with rubidium standing in for its ammonium, it gave about twice the size that a powder's susceptibility suggests, and the other sign.", "The anisotropy is for 0 K, and includes the dipolar energy. We haven't tested the orbital moments against measurements.", "An element's sites are numbered as they come in the structure.", "The remaining notes are on the crystal's structure and ground state.", "r²SCAN can choose the wrong magnetic order, or give one to a crystal that really has none."], "caution": "The crystal's structure or ground state is in some doubt; see the notes after the results.", "structure": {"cell": {"a": 5.069, "b": 8.759, "c": 5.072, "beta": 109.74}, "sites": [["Li", "2a", 0, 0, 0], ["Li", "2a", 0, 0.3201, 0], ["Li", "2a", 0, 0.6577, 0], ["Li", "2b", 0, 0.1596, 0.5], ["Ga", "2b", 0, 0.8262, 0.5], ["Ru", "2b", 0, 0.4922, 0.5], ["O", "4c", 0.2241, 0.6579, 0.7328], ["O", "4c", 0.2428, 0.4842, 0.2717], ["O", "4c", 0.2494, 0.8376, 0.2699]], "relaxed_in": "r²SCAN", "starting_structure": "a calculated one from the Open Quantum Materials Database"}, "values": {"anisotropy_constant_MJ_per_m3": 0.58, "anisotropy_energy_meV_per_magnetic_atom": 0.39, "easy_axis": "[0.26 −0.03 1]", "hard_axis": "[1 −0.04 0.08]", "direction_is_clear_of_the_known_error": true, "orbital_moments_μB": {"spins along [0.26 −0.03 1]": {"Ru": -0.013, "O1": 0.004, "O2": 0.003, "O3": 0.005}, "spins along [0.15 1 0.10]": {"Ru": -0.009, "O1": 0.003, "O2": 0.007, "O3": 0.002}}}, "ground_state": {"method": "r²SCAN", "program": "dft", "energy_above_hull_meV_per_atom": 12, "magnetic_order": "antiferromagnetic"}, "notes_on_the_results": {"notes": ["Spin–orbit coupling is added to the collinear state by second variation. In r²SCAN the spin moments within atomic spheres are Ru ±1.60, O1 ±0.10, O2 ±0.11, O3 ±0.12 μB. Without spin–orbit coupling, and on a rough k-mesh, the gap is about 1.5 eV.", "The easiest direction is [0.26 −0.03 1]. Spins along [0.15 1 0.10] cost 0.387 meV per magnetic atom more, and along [1 −0.04 0.08], the hardest, 0.464. The barrier between the first two is K = 0.58 MJ/m³. The order has less symmetry than the crystal, and this is for the domain whose spins are reversed by the shortest step along [1 −1 0] and kept by that along [110].", "In meV per magnetic atom, the energy along [0.15 1 0.10] less that along [0.26 −0.03 1] is made of +0.384 from spin–orbit coupling in second variation and +0.003 from the dipolar fields between the atoms (without a sample's shape). Half the change in each element's spin–orbit energy is Li +0.000, Ga +0.008, Ru +0.362, O +0.020. That splits what two elements cause together equally between them, and would add up to the first part if second order were exact.", "Orbital moments are means over a site's atoms, projected on orthogonalised (Löwdin) atomic orbitals, in second variation, and positive where parallel to the atom's spin.", "The dipolar part is summed over the spin density of the run without spin–orbit coupling. It leaves out each atom's field on itself, taking an atom to be all the points that lie nearest to it. With touching spheres as the atoms, it would be +0.004 meV per magnetic atom, in place of +0.003.", "In its projected form, r²SCAN sees the spin density only along the direction that is being tested, so a tilt of the spins away from that direction has no exchange field.", "The finest k-mesh has 480 points, with a smearing of 0.05 eV. The directions are compared by their free energies at that smearing. The PAW data and the cutoff, of 594 eV, are the defaults of the DFT code.", "The remaining notes are on the crystal's structure and ground state.", "A non-collinear magnetic order, of which none was calculated, is likely to be lower.", "Without a U, the gap in r²SCAN of a compound with moments on an open d shell can be several times too narrow.", "The ground state leaves out spin–orbit coupling, which is strong on Ru, and can change or remove the moments, and with them the order and any gap."]}, "run_times": {"this_property": ["r²SCAN single point (24 atoms, 60 k-points, spin-polarised): 71 s on 4 vCPUs (Intel Xeon).", "NumPy and SciPy, dipolar sum over the spin density: 26 s on 4 vCPUs (Intel Xeon).", "r²SCAN single point with force-theorem magnetic anisotropy, continued from the converged state (24 atoms, 60 k-points, 480-point k-mesh for the non-self-consistent bands, spin-polarised): 18 min on 4 vCPUs (Intel Xeon).", "Together these used 80 vCPU-minutes."]}}